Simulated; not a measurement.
{"formula": "K3CeCl6", "space_group": "R-3", "property": "band gap", "method": {"name": "HSE06, without phonons or spin–orbit coupling", "program": "dft", "known_error": "We have no test on such magnets, and in our tests on 44 magnetic insulators of 3d metals HSE06 missed the measured gap by 0.7 eV on average."}, "notes": ["Coordinates of k are in the reciprocal axes of the conventional cell.", "The remaining notes are on the crystal's structure and ground state.", "r²SCAN+U can choose the wrong magnetic order, or give one to a crystal that really has none."], "caution": "The crystal's structure or ground state is in some doubt; see the notes after the results.", "values": {"band_gap_eV": 4.87, "gap_type": "direct", "valence_top_at": "zone-boundary point k = (0, 0, 1.5)", "conduction_bottom_at": "zone-boundary point k = (0, 0, 1.5)", "least_direct_gap_eV": 4.87, "sizes_of_the_largest_moments_within_atomic_spheres_μB": {"Ce": 0.98}}, "structure": {"cell": {"a": 7.892, "c": 19.346}, "sites": [["K", "3a", 0, 0, 0], ["K", "6c", 0, 0, 0.2861], ["Ce", "3b", 0, 0, 0.5], ["Cl", "18f", 0.0325, 0.2939, 0.5867]], "relaxed_in": "r²SCAN+U (U = 1 eV on Ce)", "starting_structure": "a calculated one from the Open Quantum Materials Database"}, "ground_state": {"method": "r²SCAN+U", "program": "dft", "energy_above_hull_meV_per_atom": 39, "band_gap_eV": 2.16, "magnetic_order": "ferromagnetic", "kind_of_order_is_decided_in_this_method": false}, "notes_on_the_results": {"notes": ["Both edges belong to the majority spin.", "The valence bands are as high at Γ, to within 0.01 eV.", "The remaining notes are on the crystal's structure and ground state.", "Another structure of this formula, one built by analogy with a form of K₃DyCl₆, in space group P2_1/c, lies 13 meV per atom below the crystal.", "The magnetic order is undecided, since the lowest states are too close to rank with confidence. The spins lie 7.9 Å or more apart and hardly couple, so they would be paramagnetic at all but the lowest temperatures."]}, "run_times": {"this_property": ["HSE06 single point with band energies (10 atoms, 3×3×3 k-mesh, bands at 3 k-points, spin-polarised): 94 s on 16 vCPUs (Intel Xeon)."]}}